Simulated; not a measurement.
{"formula": "Ba4Pt3", "space_group": "I-43d", "property": "relaxed structure and formation energy", "method": {"name": "r²SCAN", "program": "our DFT code", "known_error": "On alloys and other crystals with few anions or none in our tests, it missed measured formation enthalpies by 0.05 eV per atom and volumes by 1.5% on average. Its competing phases and elements may have used any of our builds. Put on one zero, their energies agreed within 0.13 meV per atom in nine of ten, but about one magnetic run in fifty ended in another state."}, "notes": ["A learned potential took the relaxation's first steps, and DFT finished it. No distortion of lower symmetry was looked for, except any that an order of spins or orbitals brings, so the crystal may be unstable against one.", "The values with spin–orbit coupling rest on a further run, with no atom moved. All the others leave it out. In our tests on six compounds, our DFT code and VASP differed by 0.01 eV per atom on average in the coupling's effect on the formation energy.", "The hull is built from a list of measured and predicted phases of these elements, in the same method. Most of those were relaxed by a learned potential and then loosely by DFT, which in a few left the potential's cell as it was.", "In our tests the cohesive energies of 22 transition metals missed by 0.4 eV per atom on average, and a compound carries its elements' errors in proportion.", "The states at the Fermi level are averaged over about 0.1 eV.", "The formation energy is relative to bcc Ba and fcc Pt.", "Our list of phases has no other structure of this formula, so none was compared."], "values": {"formation_energy_eV_per_atom": -0.805, "energy_above_hull_meV_per_atom": 15, "cohesive_energy_eV_per_atom": 4.4, "band_gap_eV": 0.0, "states_at_fermi_level_per_eV_per_atom": 0.49, "unenhanced_sommerfeld_coefficient_mJ_per_K2_per_mol_of_atoms": 1.17, "density_g_per_cm3": 8.34, "volume_Å3_per_atom": 32.26, "magnetic_order": "none", "formation_energy_with_spin_orbit_eV_per_atom": -0.737, "band_gap_with_spin_orbit_eV": 0.0, "states_at_fermi_level_with_spin_orbit_per_eV_per_atom": 0.52, "dimensions_of_bonding": 3, "is_polar": false, "nearest_neighbours_Å": {"Ba–Pt": 3.15}, "neighbours": {"Ba": "6 Pt (3 at 3.15 and 3 at 3.56 Å) and 3 Ba at 3.81 Å", "Pt": "8 Ba (4 at 3.15 and 4 at 3.56 Å)"}, "lowest_mixture_of_other_formulas": [{"formula": "BaPt", "space_group": "P6_3/mmc", "share_of_atoms": 0.571, "formation_energy_eV_per_atom": -0.893, "structure_is_from": "the Materials Project"}, {"formula": "Ba2Pt", "space_group": "R-3m", "share_of_atoms": 0.429, "formation_energy_eV_per_atom": -0.723, "structure_is_from": "Alexandria"}], "energy_above_that_mixture_meV_per_atom": 15}, "structure": {"cell": {"a": 9.666}, "sites": [["Ba", "16c", 0.0633, 0.0633, 0.0633], ["Pt", "12a", 0.375, 0, 0.25]], "relaxed_in": "r²SCAN", "before_relaxation": {"source": "a guess, made by putting other elements into another crystal's structure, and relaxing or resizing it with learned potentials", "space_group": "I-43d", "cell": {"a": 9.581}, "sites": [["Ba", "16c", 0.0649, 0.0649, 0.0649], ["Pt", "12a", 0.375, 0, 0.25]]}}, "notes_on_the_results": {"notes": ["The relaxed crystal is itself among the listed phases, one built by analogy with a form of Ba₄Pd₃.", "No lower state came from starting with parallel spins."]}, "run_times": {"relaxation_and_ground_state": ["The learned potential PET-MAD, first guess at the structure, which DFT may not use (14 atoms): 10 s on 4 vCPUs (AMD EPYC).", "Our DFT code, r²SCAN single point, 5 runs (14 atoms): from 14 s (5×5×5 k-mesh, light settings) to 27 s (6×6×6 k-mesh) on 4 vCPUs (AMD EPYC), summing to 1.8 min.", "Our DFT code, r²SCAN relaxation (14 atoms, 5×5×5 k-mesh, 5 steps): 14 s on 16 vCPUs (AMD EPYC).", "Our DFT code, r²SCAN single point with band energies (14 atoms, 5×5×5 k-mesh, bands at 29 k-points): 12 s on 16 vCPUs (AMD EPYC).", "Our DFT code, r²SCAN single point with density of states (14 atoms, 4×4×4 k-mesh, 8×8×8 k-mesh for the density of states): 30 s on 4 vCPUs (AMD EPYC).", "Our DFT code, r²SCAN+SOC single point with density of states (14 atoms, 4×4×4 k-mesh, 8×8×8 k-mesh for the density of states): 40 s on 16 vCPUs (AMD EPYC).", "Together these used 27 vCPU-minutes."]}}